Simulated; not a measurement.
{"formula": "HfO2", "space_group": "Fm-3m", "property": "core-level shift in X-ray photoemission", "of": {"line": "Hf 4f", "reference": "hafnium, in space group 194"}, "method": {"name": "r²SCAN without spin–orbit coupling, with a core electron taken out of one atom in a supercell of 48 atoms, and the valence electrons relaxed (ΔSCF). Our own script subtracts the reference crystal's result", "program": "VASP 6.6.1, with our DFT code and pydefect 0.10.1 for a charged supercell's images", "known_error": "In our tests on 16 lines of oxides with a gap, 11 shifts were 0.4 to 1.5 eV above the measured ones, by 1.1 on average, and the others, which were Ti's and those of the narrow-gap Bi₂O₂Se, were up to 0.8 below them."}, "notes": ["The hole leaves the supercell charged. The screening part includes a correction of +0.53 eV for its periodic images, with the electrons' permittivity of 4.9 that our DFT code gives in r²SCAN.", "Counted from the valence band's top, as the known error's measurements of such crystals are too, a shift tells as much of that top as of the atom's charge. Counted from the Fermi level, as most spectra are, the line would lie higher by up to that top's real distance from the conduction band. The top is r²SCAN's, whose error differs between kinds of state, so a small shift between two crystals with unlike tops may be the functional's.", "A positive shift is a higher binding energy than the reference's. The initial-state part is from the level's depth in the ground state, and the screening part is positive where the hole is screened less well than in the reference. Satellites, vibrations and surfaces are left out.", "The level's depth is from the crystal's own cell, and the screening part from two runs of the supercell with the same settings, with the hole and without. There the hole's atom is a species of its own, and the others may have softer PAW files.", "The reference was calculated at its measured structure.", "The remaining notes are on the crystal's structure and ground state.", "The gap in r²SCAN is typically 20 to 30% too narrow, by our tests."], "values": {"binding_energy_from_the_valence_band_top_eV": 15.01, "binding_energy_shift_eV": 0.81, "initial_state_part_eV": -1.06, "screening_part_eV": 1.87, "counted_from": "the valence band's top", "reference_counted_from": "the Fermi level"}, "structure": {"cell": {"a": 5.058}, "sites": [["Hf", "4a", 0, 0, 0], ["O", "8c", 0.25, 0.25, 0.25]], "relaxed_in": "r²SCAN", "starting_structure": "a calculated one from the Materials Project"}, "ground_state": {"method": "r²SCAN", "program": "our DFT code", "energy_above_hull_meV_per_atom": 81, "magnetic_order": "none"}, "notes_on_the_results": {"notes": ["The remaining notes are on the crystal's structure and ground state.", "The crystal lies 81 meV per atom above another structure of this formula, a measured one (COD 1528988) in space group P2_1/c."]}, "run_times": {"this_property": ["Our DFT code, r²SCAN DFPT permittivity and Born charges with their ground state (3 atoms, 7×7×7 k-mesh, further k-points of its own for the field's response): 7 s on 4 vCPUs (AMD EPYC).", "pydefect, image-charge correction: 2 s on 4 vCPUs (Intel Xeon).", "Its runs, timed or not, include those on its reference."]}}